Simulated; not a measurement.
{"formula": "SrCa(CO3)2", "space_group": "Pmc2_1", "property": "point defect", "of": {"defect": "F on O's site", "site": ["O", "2b", 0.5, 0.1504, 0.881]}, "method": {"name": "HSE06 supercell at one k-point, with the atoms held where r²SCAN left them after a search in PBEsol, and corrected for its size", "program": "VASP 6.6.1, with our DFT code for the band gap and the permittivities, and pydefect 0.10.1 for the correction", "known_error": "Twenty donors' levels were 0.13 eV from measured ones on average, but the eight deeper than 0.1 eV were 0.3 off and the worst 1.2."}, "notes": ["Only the nearest neighbours are listed, so longer bonds may be left out.", "The remaining notes are on the crystal's structure and ground state.", "The gap in r²SCAN is typically 20 to 30% too narrow, by our tests."], "caution": "Some of these results are doubtful; see the notes after them.", "structure": {"cell": {"a": 5.246, "b": 6.393, "c": 7.343}, "sites": [["Sr", "2a", 0, 0.1115, 0], ["Ca", "2b", 0.5, 0.4823, 0.2947], ["C", "2a", 0, 0.4139, 0.5835], ["C", "2b", 0.5, 0.0383, 0.3222], ["O", "2a", 0, 0.2436, 0.6702], ["O", "2b", 0.5, 0.1504, 0.881], ["O", "4c", 0.211, 0.4923, 0.041], ["O", "4c", 0.2884, 0.1372, 0.2967]], "relaxed_in": "r²SCAN", "starting_structure": "a calculated one from the Materials Project"}, "values": {"host_band_gap_eV": 6.79, "stable_charges": [1, 0, -1], "transition_levels": [{"charges": "+1/0", "above_valence_band_eV": 3.88, "below_conduction_band_eV": 2.91}, {"charges": "0/-1", "above_valence_band_eV": 3.95, "below_conduction_band_eV": 2.84}]}, "ground_state": {"method": "r²SCAN", "program": "our DFT code", "energy_above_hull_meV_per_atom": 3, "magnetic_order": "none"}, "notes_on_the_results": {"notes": ["Charges from +1 to −1 were calculated, in a supercell of 80 atoms whose images lie 10.5 Å apart. There, at one mean-value k-point, away from Γ, VASP relaxed twelve defect structures with PBEsol, and then, with r²SCAN, the best at each charge that the defect held. A relaxation stops, often at its first step in the second functional, once it is predicted to gain under 4 meV more in the first or 8 meV in the second, and that gain is counted. One that runs out of steps may have up to 50 meV left. The size correction (after Kumagai and Oba) uses a static permittivity of 6.3 to 9.4 by axis. Of three sites it is on the one that is lowest at a charge of +1, by 0.22 and 0.33 eV in PBEsol. Its other charges were started only there, and on another site its levels may differ. Of the four sites that O has, only three were calculated.", "VASP then ran HSE06 on three of the defect's structures and on the perfect cell, with the atoms held. Those are the states that were stable in r²SCAN or might become so, and the hybrid hasn't tested any other charge. The valence-band top is the perfect cell's highest level, moved by r²SCAN's step from its k-point to the true top, and the gap of 6.8 eV is HSE06's by our DFT code.", "As the Fermi level rises through the gap, the defect's charge goes from +1 to 0, then −1. (+1/0) lies 3.88 eV above the valence-band top and 2.91 eV below the conduction-band bottom. (0/−1) lies 3.95 eV above the valence-band top and 2.84 eV below the conduction-band bottom.", "Counting from the valence-band top, the study from r²SCAN's energies, in the same gap, has (+1/0) at 3.60 eV; (0/−1) at 3.91 eV.", "At a charge of +1, it has 1 C at 1.44 Å, where O had 1 C at 1.28 Å. At a charge of 0, with one unpaired electron and 55% of the atoms' spin on one C, it has 1 C at 2.19 Å, 1 Ca at 2.28 Å, 2 Sr at 2.61 Å and 2 O at 2.63 Å, where O had 1 C at 1.28 Å, 1 Ca at 2.43 Å and 2 Sr at 2.78 Å, and lies 0.5 Å off the site. At a charge of −1, it has 1 Ca at 2.26 Å, 1 C at 2.46 Å, 2 Sr at 2.50 Å and 2 O at 2.55 Å, where O had 1 C at 1.28 Å and 1 Ca at 2.43 Å, and lies 0.6 Å off the site, and one C atom has moved 0.8 Å away from the defect's site.", "The charge 0 is stable by only 0.04 eV, which is within this method's error, so it may not be stable at all. HSE06 often makes so wide a gap too narrow, by a few tenths of an eV or, in the widest, by over 2 eV, so levels may lie further from one edge or both than is given, and one just inside the true gap may be missed."]}, "run_times": {"this_property": ["Our DFT code, r²SCAN single point (20 atoms, 54 k-points): 20 s on 4 vCPUs (AMD EPYC).", "Our DFT code, HSE06 single point with band energies (20 atoms, 24 k-points, bands at 2 k-points): 55 s on 16 vCPUs (AMD EPYC).", "Our DFT code, r²SCAN single point with band energies (20 atoms, 72 k-points, bands at 4 k-points): 20 s on 4 vCPUs (AMD EPYC).", "Our DFT code, r²SCAN DFPT Γ-point phonons, permittivity and Born charges with their ground state (20 atoms, 54 k-points, further k-points of its own for the field's response): 51 s on 16 vCPUs (AMD EPYC).", "pydefect, finite-size charge corrections, 13 runs: 2 s each on 4 vCPUs, summing to 26 s.", "Its runs, timed or not, include those on the perfect crystal, and the semilocal search for the defect's structures."]}}